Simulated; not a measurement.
{"formula": "La3CdAlS7", "space_group": "P6_3", "property": "lattice thermal conductivity", "of": {"temperature_K": 300}, "method": {"name": "the phonons' Boltzmann equation with three-phonon, four-phonon and isotope scattering, and wave-like tunnelling between branches, on forces from r²SCAN", "program": "The DFT code, phono3py 4.13 and FourPhonon 1.3, with our own scripts for the force constants", "known_error": "In our test of r²SCAN near 300 K on 44 crystals that are bonded in three dimensions, it lay typically 13% above single crystals' measured values and 50% above polycrystals', and one in ten was off by a factor of 2."}, "notes": ["The crystal is taken as perfectly ordered, and any mixing of its elements on one kind of site, as in a solid solution, would usually lower the conductivity, and greatly if their masses differ widely.", "The conductivity is a mean over directions, for the perfect lattice as it is at 0 K, whether or not that survives to this temperature.", "The force constants were fitted to the forces in 58 randomly displaced supercells, with Born charges found by perturbation theory with r²SCAN.", "The strongest bonds set the cubic forces' share, which says little of a loosely held atom.", "The carriers' medians are weighted by the heat that each mode carries, and that of the free path needn't be the product of the other two. These medians follow whichever modes still carry the heat, so more scattering can raise them.", "Branches are counted from the lowest at each wavevector.", "The phonons' mesh has 225 wavevectors, and a listed mode's share of the heat is that of all its equivalent wavevectors together. The modes nearest Γ also stand for the longer waves that the mesh misses, so their shares, and those of the lowest frequencies, depend on the mesh.", "Tunnelling between branches is in the conductivity, and is left out of the shares of the heat and of the medians.", "An element's sites are numbered in the order in which the structure lists them.", "Wavevectors q are in the reciprocal axes of the conventional cell.", "The remaining notes are on the crystal's structure and ground state.", "The gap in r²SCAN is typically 20 to 30% too narrow, by our tests."], "values": {"conductivity_W_per_m_K": 1.7, "conductivity_by_axis_W_per_m_K": {"a": 1.5, "b": 1.5, "c": 2.0}, "isotopically_pure_conductivity_W_per_m_K": 1.7, "conductivity_in_100_nm_grains_W_per_m_K": 1.1, "conductivity_by_axis_within_one_100_nm_grain_W_per_m_K": {"a": 0.98, "b": 0.98, "c": 1.5}, "frequency_below_which_heat_is_carried_in_100_nm_grains_cm-1": {"50%": 37, "90%": 110}, "percent_of_heat_by_the_lowest_three_branches_in_100_nm_grains": 73, "lattice_thermal_diffusivity_mm2_per_s": 1.0, "isochoric_heat_capacity_MJ_per_m3_K": 1.61, "heat_carriers": {"median_free_path_nm": 51, "median_speed_km_per_s": 2.4, "median_lifetime_ps": 15, "percent_of_heat_capacity_that_carries_half_the_heat": 0.4}, "frequency_below_which_heat_is_carried_cm-1": {"50%": 34, "90%": 78}, "percent_of_heat_by_frequency_cm-1": {"0 to 20": 17, "20 to 40": 48, "40 to 60": 20, "60 to 80": 6, "80 to 100": 2, "100 to 120": 1, "120 to 140": 2, "over 140": 4}, "percent_of_heat_by_branch": {"1": 30, "2": 24, "3": 29, "4": 2, "5": 2, "6": 1, "7 to 72": 13}, "modes_that_carry_the_most_heat": [{"branch": 3, "at": "q = (1/5, 0, 0)", "equivalent_wavevectors": 6, "frequency_cm-1": 34, "speed_km_per_s": 4.2, "lifetime_ps": 23, "percent_of_heat": 10.5}, {"branch": 3, "at": "q = (1/5, 0, 1/9)", "equivalent_wavevectors": 12, "frequency_cm-1": 44, "speed_km_per_s": 4.0, "lifetime_ps": 14, "percent_of_heat": 9.5}, {"branch": 1, "at": "q = (1/5, 0, 0)", "equivalent_wavevectors": 6, "frequency_cm-1": 20, "speed_km_per_s": 2.5, "lifetime_ps": 40, "percent_of_heat": 6.5}, {"branch": 1, "at": "q = (1/5, 0, 1/9)", "equivalent_wavevectors": 12, "frequency_cm-1": 20, "speed_km_per_s": 2.1, "lifetime_ps": 34, "percent_of_heat": 6.4}, {"branch": 2, "at": "q = (1/5, 0, 1/9)", "equivalent_wavevectors": 12, "frequency_cm-1": 25, "speed_km_per_s": 2.5, "lifetime_ps": 24, "percent_of_heat": 6.4}, {"branch": 3, "at": "q = (0, 0, 1/9)", "equivalent_wavevectors": 2, "frequency_cm-1": 24, "speed_km_per_s": 4.0, "lifetime_ps": 53, "percent_of_heat": 6.0}, {"branch": 2, "at": "q = (1/5, 0, 0)", "equivalent_wavevectors": 6, "frequency_cm-1": 21, "speed_km_per_s": 2.7, "lifetime_ps": 27, "percent_of_heat": 5.2}, {"branch": 1, "at": "q = (1/5, 0, 2/9)", "equivalent_wavevectors": 12, "frequency_cm-1": 31, "speed_km_per_s": 2.4, "lifetime_ps": 17, "percent_of_heat": 3.3}], "heat_capacity_weighted_anharmonic_linewidth_percent_of_frequency": 2.8, "cubic_forces_at_classical_thermal_displacements_percent_of_harmonic": 18, "four_phonon_percent_of_heat_carrying_phonons_scattering": 6, "tunnelling_percent_of_conductivity": 15}, "structure": {"cell": {"a": 10.26, "c": 6.2}, "sites": [["La", "6c", 0.1405, 0.3775, 0], ["Cd", "2a", 0, 0, 0.2839], ["Al", "2b", "1/3", "2/3", 0.4206], ["S", "2b", "1/3", "2/3", 0.7811], ["S", "6c", 0.095, 0.2481, 0.5484], ["S", "6c", 0.1037, 0.5825, 0.273]], "relaxed_in": "r²SCAN", "starting_structure": "a calculated one from the Materials Project"}, "ground_state": {"method": "r²SCAN", "program": "dft", "energy_above_hull_meV_per_atom": 10, "magnetic_order": "none"}, "notes_on_the_results": {"notes": ["The conductivity would be 6% higher without four-phonon scattering, and unchanged in the relaxation-time approximation.", "Our own correction for the longest sound waves, which phono3py's mesh samples poorly, gives 18% of the conductivity.", "The grains' walls are taken to scatter every phonon. The conductivity in grains includes 0.24 W/(m K) of tunnelling, which was calculated again with the walls' scattering added to the modes' widths. The values by axis within one grain include tunnelling.", "Tunnelling isn't calculated again for the mean values without four-phonon scattering and with one isotope of each element, but is held at 0.24 W/(m K).", "By the fitted force constants, the lowest optical mode at Γ is 51 cm⁻¹, moving the atoms mostly perpendicular to c, with 78% of its kinetic energy on La and 16% on S (11% on S2); and the lowest mode of the waves that double the cell, at M, is 42 cm⁻¹, moving the atoms mostly perpendicular to c, with 55% of its kinetic energy on La, 22% on Cd and 22% on S (13% on S2). A mode can be low because its atoms are heavy, so these shares needn't show which atom is held most loosely.", "A separate calculation of its harmonic spectrum, by frozen waves, found no imaginary mode at its own wavevectors."]}, "run_times": {"this_property": ["Drawing of randomly displaced supercells: 2 s on 4 vCPUs (Intel Xeon).", "r²SCAN single point, 62 runs: from 9 s (72 atoms, 4 k-points) to 61 s (120 atoms, 9 k-points) on 16 vCPUs (AMD EPYC), summing to 27 min.", "r²SCAN DFPT permittivity and Born charges with their ground state (24 atoms, 45 k-points, further k-points of its own for the field's response): 27 s on 16 vCPUs (AMD EPYC).", "phono3py and FourPhonon, phonon Boltzmann transport with three-phonon scattering and randomly sampled four-phonon processes, after a fit of force constants to given forces (24 atoms, 225 three-phonon q-points): 3.0 min on 16 vCPUs (AMD EPYC).", "Together these used 8.1 vCPU-hours."]}}